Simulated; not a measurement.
{"formula": "CaEu2AsCl3", "space_group": "P4/mmm", "property": "magnetic ground state among collinear orders", "method": {"name": "r²SCAN+rVV10", "program": "dft", "known_error": "On compounds whose moments are Eu's in our tests, it told rightly whether a magnet has a net moment or is an antiferromagnet in 40 of 65, gave a net moment to 25 of the 51 antiferromagnets, and gave moments to all 6 that have no magnetic order. Its competing phases and elements may have used any of our builds. Put on one zero, their energies agreed within 0.13 meV per atom in nine of ten, but about one magnetic run in fifty ended in another state."}, "notes": ["The moments are spins alone, and a site's is that within a sphere whose radius is about 0.4 of its atom's shortest bond.", "The polarisation is averaged over about 0.1 eV.", "r²SCAN can make the volume of a compound of divalent Eu 5% too small."], "caution": "Some of these results are doubtful; see the notes after them.", "structure": {"cell": {"a": 5.888, "c": 5.803}, "sites": [["Ca", "1a", 0, 0, 0], ["Eu", "2e", 0, 0.5, 0.5], ["As", "1b", 0, 0, 0.5], ["Cl", "1d", 0.5, 0.5, 0.5], ["Cl", "2f", 0, 0.5, 0]], "relaxed_in": "r²SCAN+rVV10", "starting_structure": "a calculated one from the Open Quantum Materials Database"}, "values": {"magnetic_order": "ferromagnetic", "kind_of_order_is_decided_in_this_method": false, "net_moment_μB_per_formula_unit": 14.0, "magnetisation_T": 0.81, "site_moments_μB": {"Eu": 6.82, "As": -0.08}, "spin_polarisation_at_fermi_level_percent": 100, "whole_band_gap_of_the_insulating_spin_eV": 1.59, "list_of_orders": [{"order": "parallel spins", "energy_meV_per_magnetic_atom": 0}, {"order": "spins opposed in none of the Eu–Eu pairs at 4.16 Å, all at 5.80 Å and none at 5.89 Å", "energy_meV_per_magnetic_atom": 2.8}, {"order": "spins opposed in 1/4 of the Eu–Eu pairs at 4.16 Å, half at 5.80 Å and half at 5.89 Å", "energy_meV_per_magnetic_atom": 9.3}, {"order": "spins opposed in half of the Eu–Eu pairs at 4.16 Å, none at 5.80 Å and half at 5.89 Å", "energy_meV_per_magnetic_atom": 11.6}, {"order": "spins opposed in half of the Eu–Eu pairs at 4.16 Å, all at 5.80 Å and all at 5.89 Å", "energy_meV_per_magnetic_atom": 14.6}]}, "ground_state": {"method": "r²SCAN+rVV10", "program": "dft", "energy_above_hull_meV_per_atom": 28}, "notes_on_the_results": {"notes": ["By their coarse meshes of k-points, the list's energies can be several meV off.", "The magnetic order is undecided, since the lowest states are too close to rank with confidence. One of them has opposed spins and no net moment, and the values are for another. The pairs that Cl bridges at over 140° are Eu–Cl–Eu at 5.80 Å (180°) and 5.89 Å (180°).", "This is the lowest state found from nine collinear starts. The list's distances and energies, per Eu, are from rougher runs with fewer k-points, on the structure relaxed from parallel spins. With the full k-points, and relaxed only where that promised a gain, the best other state lies 3.1 meV per Eu higher. The list leaves out further states, from +13.3 up.", "It is a half-metal, with its gap in the minority spin. r²SCAN puts europium's filled 4f states too high, which often closes a gap, and then makes its magnetic order and spin polarisation unreliable. In that functional the crystal's electrons nearly fill whole bands, so the real one may well be a semiconductor.", "r²SCAN+rVV10 can choose the wrong magnetic order in a metal."]}}